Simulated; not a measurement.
{"formula": "Pr3Si2S8I", "space_group": "C2/c", "property": "dielectric response", "method": {"name": "r²SCAN perturbation theory, at 0 K", "program": "our DFT code", "known_error": "In our tests against measurements, in r²SCAN, electronic permittivities of main-group and closed-shell compounds were typically 4% too high (65 crystals), and static ones under 20 were 4% off (85, mostly measured at room temperature), but no tested crystal had 4f in the core without being an oxide."}, "notes": ["The indices and the reflectance, at normal incidence, hold well below the gap and above the vibrations, and the polarisability is by Clausius and Mossotti's relation. A single permittivity is a mean over directions, and the single index and the reflectance follow from the mean electronic permittivity. The principal indices are listed lowest first, and the birefringence is their spread.", "Tensors have x along a and y in the plane of a and b, and a Born tensor is that of the atom at its site's listed position, with a row for each direction of the field. An element's sites are numbered in the structure's order.", "The listed frequencies are harmonic, at Γ and transverse, with each degenerate set given once. Stability away from Γ wasn't calculated.", "The values leave out spin–orbit coupling.", "The remaining notes are on the crystal's structure and ground state.", "Pr is calculated as trivalent, with its 4f electrons held in the core, so their moment and levels are left out. Its PAW file is pslibrary's, regenerated with an added f projector that was set by agreement with VASP.", "The gap in r²SCAN is usually too narrow, but the 4f levels that are left out, above all Pr's and Tb's, can really lie inside a wide gap, and make the real one narrower still.", "The ground state's values with spin–orbit coupling are our DFT code's without it, plus the changes that VASP finds in r²SCAN, since our DFT code can't add it with our PAW files that hold 4f electrons in the core."], "structure": {"cell": {"a": 16.066, "b": 7.902, "c": 10.925, "beta": 97.8}, "sites": [["Pr", "4e", 0, 0.0963, 0.25], ["Pr", "8f", 0.1981, 0.3778, 0.6818], ["Si", "8f", 0.16, 0.0367, 0.0298], ["S", "8f", 0.0688, 0.1524, 0.5441], ["S", "8f", 0.1455, 0.2435, 0.1471], ["S", "8f", 0.1498, 0.0991, 0.8404], ["S", "8f", 0.2189, 0.4309, 0.4149], ["I", "4e", 0, 0.5129, 0.25]], "relaxed_in": "r²SCAN", "starting_structure": "a measured one from the Crystallography Open Database"}, "values": {"static_permittivity": 12.8, "electronic_permittivity": 5.83, "ionic_permittivity": 6.93, "refractive_index": 2.41, "principal_refractive_indices": [2.399, 2.413, 2.432], "birefringence": 0.033, "reflectance_below_the_gap": 0.172, "electronic_polarisability_Å3_per_formula_unit": 50.6, "static_permittivity_tensor": [[12.3, 0, -0.3], [0, 11.7, 0], [-0.3, 0, 14.3]], "electronic_permittivity_tensor": [[5.86, 0, -0.05], [0, 5.76, 0], [-0.05, 0, 5.88]], "born_charges_e": [{"site": "Pr1", "mean": 3.98, "tensor": [[4.88, 0, -0.1], [0, 3.17, 0], [0.03, 0, 3.89]]}, {"site": "Pr2", "mean": 4.03, "tensor": [[3.68, 0.36, -0.05], [0.23, 4.41, 0.3], [-0.2, 0.05, 4.0]]}, {"site": "Si", "mean": 2.73, "tensor": [[2.27, 0.03, -0.17], [-0.32, 2.45, 0.28], [-0.08, 0.17, 3.45]]}, {"site": "S1", "mean": -1.99, "tensor": [[-1.95, -0.07, -0.18], [-0.11, -1.85, -0.1], [-0.24, -0.17, -2.16]]}, {"site": "S2", "mean": -2.0, "tensor": [[-1.85, -0.15, 0.09], [-0.14, -2.37, -0.63], [0.16, -0.5, -1.78]]}, {"site": "S3", "mean": -2.06, "tensor": [[-1.9, -0.25, 0.14], [-0.2, -1.63, 0.43], [0.15, 0.52, -2.64]]}, {"site": "S4", "mean": -1.99, "tensor": [[-1.64, -0.29, 0.03], [-0.33, -1.76, 0.15], [0.06, 0.18, -2.58]]}, {"site": "I", "mean": -1.42, "tensor": [[-2.1, 0, 0.36], [0, -1.66, 0], [0.24, 0, -0.5]]}], "infrared_active_frequencies_cm-1": [43, 63, 74, 81, 83, 98, 102, 108, 113, 126, 131, 134, 135, 139, 152, 155, 168, 169, 175, 197, 203, 212, 232, 240, 247, 255, 257, 266, 277, 284, 285, 406, 413, 518, 526, 532, 539, 550, 571], "permittivity_that_each_adds": [0.16, 0.63, 0.26, 0.04, 0.8, 0.18, 0.01, 0.1, 0.17, 0.0, 0.29, 0.63, 0.57, 0.68, 0.33, 0.25, 0.07, 0.18, 0.05, 0.02, 0.24, 0.0, 0.01, 0.11, 0.1, 0.07, 0.05, 0.18, 0.0, 0.01, 0.2, 0.0, 0.0, 0.07, 0.1, 0.11, 0.08, 0.13, 0.01], "other_optical_frequencies_cm-1": [40, 55, 57, 67, 80, 82, 86, 92, 93, 100, 104, 117, 121, 131, 137, 144, 149, 155, 157, 171, 184, 185, 203, 205, 211, 212, 240, 242, 271, 278, 284, 289, 299, 302, 408, 408, 517, 531, 533, 542, 547, 548], "highest_polar_longitudinal_frequency_cm-1": 578}, "ground_state": {"method": "r²SCAN", "program": "our DFT code", "energy_above_hull_meV_per_atom": 0, "magnetic_order_without_4f_moments": "none"}, "notes_on_the_results": {"notes": ["Of the 6.93 that the ions add to the mean permittivity, 0.80 comes from the vibration at 83 cm⁻¹ (kinetic energy 66% I and 28% Pr), 0.68 from that at 139 cm⁻¹ (48% S, 37% Pr and 14% Si) and 0.63 from that at 134 cm⁻¹ (67% S, 22% Pr and 10% Si). The lowest vibration that adds 0.1 or more is at 43 cm⁻¹ (83% I and 10% Pr), and adds 0.16. The polar vibrations' mean frequency, weighted by what each adds and taken over inverse squares, is 105 cm⁻¹.", "The lowest optical vibration's kinetic energy is 98% I, and the highest one's 64% Si and 36% S.", "The structure's symmetry forbids piezoelectricity."]}, "run_times": {"this_property": ["Our DFT code, r²SCAN DFPT Γ-point phonons, permittivity and Born charges with their ground state (28 atoms, 18 k-points, 144-point k-mesh for the field's response in a reduced basis): 26 min on 16 vCPUs (AMD EPYC)."]}}